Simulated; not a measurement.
{"formula": "AgAlO2", "space_group": "I-42d", "property": "spin–orbit splittings at the band edges", "method": {"name": "r²SCAN with spin–orbit coupling", "program": "dft", "known_error": "In our tests on 11 semiconductors with no atom heavier than tellurium, r²SCAN's split-off energies were typically 5% under the measured ones (in Carrier and Wei, arXiv:cond-mat/0403409), while its gaps are usually too narrow, and its spin splittings have had only one test against measurement (Sakano et al., arXiv:1205.3005)."}, "notes": ["The bands, and so the gap, were made self-consistent with spin–orbit coupling, with no atom moved.", "Coordinates of k are in the reciprocal axes of the conventional cell.", "The remaining notes are on the crystal's structure and ground state.", "r²SCAN puts Cu's and Ag's filled d levels too high, so such a compound's gap is typically 0.8 to 1.5 eV too narrow, and can close."], "structure": {"cell": {"a": 4.981, "c": 8.158}, "sites": [["Ag", "4a", 0, 0, 0], ["Al", "4b", 0, 0, 0.5], ["O", "8d", 0.3572, 0.25, 0.125]], "relaxed_in": "r²SCAN", "starting_structure": "a guess, made by putting other elements into a known structure and scaling its cell"}, "values": {"r²SCAN_gap_without_the_coupling_eV": 1.17, "r²SCAN_gap_with_the_coupling_eV": 1.13, "valence_top_at": "near k = (0.52, 0, 0.02)", "conduction_bottom_at": "Γ", "valence_spin_splitting_meV": 32, "conduction_spin_splitting_meV": 0, "conduction_spin_splitting_coefficient_α_eV_Å": "under 0.05"}, "measured": ["Measured on AgAlO2 (orthorhombic β, Pna21): band gap 2.95 eV.", "Measured on AgAlO2 (Pna21): band gap 2.95 eV (powder).", "Measured on AgAlO2 (Pna21): optical gap 2.8 eV (give or take 0.1, at an unstated temperature, by diffuse reflectance, on a powder)."], "ground_state": {"method": "r²SCAN", "program": "dft", "energy_above_hull_meV_per_atom": 84, "magnetic_order": "none"}, "notes_on_the_results": {"notes": ["Without the coupling, neither edge is a threefold level that lies clear of the other bands, so no split-off energy is given.", "Spins at the valence edge: the band's two branches lie 32 meV apart. The edge is a valley away from the k-points at which time reversal makes them meet, so it has no linear coefficient. Of such points the band comes nearest to the edge at the zone-boundary point k = (0.5, 0, 0.5), 10 meV lower, near which its branches part by 2αk, with α of 0.11 eV Å roughly along [2 0 1] and next to nothing across it.", "Spins at the conduction edge: the band's two branches lie within 1 meV of each other. Near Γ they have no splitting that is linear in k, or one with a coefficient under 0.05 eV Å.", "The remaining notes are on the crystal's structure and ground state.", "The crystal lies 84 meV per atom above another structure of this formula, a measured one (COD 1509232) in space group P6_3/mmc."]}, "run_times": {"this_property": ["r²SCAN+SOC single point with band energies (8 atoms, 5×5×5 k-mesh, with a search for the band edges over many further k-points): 11 s on 16 vCPUs (AMD EPYC)."]}}